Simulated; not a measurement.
{"formula": "RbMgMnTe3", "space_group": "P2_1/m", "property": "relaxed structure and formation energy", "method": {"name": "r²SCAN+rVV10", "program": "dft"}, "notes": ["A learned potential took the relaxation's first steps, and DFT finished it. No distortion of lower symmetry was looked for, except any that an order of spins or orbitals brings, so the crystal may be unstable against one.", "The values with spin–orbit coupling rest on a further run, with no atom moved and the spins started along c. All the others leave it out.", "The hull is built from a list of measured and predicted phases of these elements, in the same method. Most of those were relaxed by a learned potential and then loosely by DFT, which in a few left the potential's cell as it was.", "In our tests the cohesive energies of 22 transition metals missed by 0.4 eV per atom on average, and a compound carries its elements' errors in proportion.", "A label such as Te1 counts that element's sites, in the structure's order.", "Our list of phases has no other structure of this formula, so none was compared.", "Its gap is called direct or indirect in the zone of the magnetic cell, which is twice as large as the crystal's primitive cell and folds its bands.", "Without a U, the gap in r²SCAN+rVV10 of a compound with moments on an open d shell can be several times too narrow.", "With spin–orbit coupling a gap in r²SCAN+rVV10 is usually too narrow, so it needn't be nearer the real one than the gap without.", "r²SCAN+rVV10 can choose the wrong magnetic order, or give one to a crystal that really has none."], "caution": "Some of these results are doubtful; see the notes after them.", "values": {"formation_energy_eV_per_atom": -0.858, "energy_above_hull_meV_per_atom": 72, "cohesive_energy_eV_per_atom": 3.13, "band_gap_eV": 0.33, "gap_is_direct": false, "least_direct_gap_eV": 0.66, "density_g_per_cm3": 4.49, "volume_Å3_per_atom": 33.72, "magnetic_order": "antiferromagnetic", "kind_of_order_is_decided_in_this_method": true, "net_moment_μB_per_formula_unit": 0.0, "formation_energy_with_spin_orbit_eV_per_atom": -0.852, "band_gap_with_spin_orbit_eV": 0.22, "dimensions_of_bonding": 3, "is_polar": false, "nearest_neighbours_Å": {"Mn–Te": 2.74, "Mg–Te": 2.75, "Rb–Te": 3.63}, "neighbours": {"Rb": "7 Te at 3.63 to 3.75 Å", "Mg": "4 Te (2 at 2.75, 1 at 2.82 and 1 at 2.85 Å) [MgTe₄ tetrahedron, angles 98 to 120°]", "Mn": "5 Te (2 at 2.74, 2 at 2.76 and 1 at 2.82 Å) [MnTe₅ square pyramid]", "Te1": "3 Mn (2 at 2.74 and 1 at 2.82 Å) and 2 Rb at 3.66 Å", "Te2": "2 Mn at 2.76 Å, 1 Mg at 2.82 Å and 2 Rb at 3.75 Å", "Te3": "3 Mg (2 at 2.75 and 1 at 2.85 Å) and 3 Rb (1 at 3.63 and 2 at 3.67 Å)"}, "shortest_distances_of_other_pairs_Å": {"Mg–Mg": 3.42, "Mn–Mn": 3.7, "Mg–Mn": 3.9}, "lowest_mixture_of_other_formulas": [{"formula": "Rb2Mn3Te4", "space_group": "Ibam", "share_of_atoms": 0.5, "formation_energy_eV_per_atom": -0.913, "structure_is_from": "the Materials Project"}, {"formula": "MgTe2", "space_group": "Pa-3", "share_of_atoms": 0.25, "formation_energy_eV_per_atom": -0.716, "structure_is_from": "the Materials Project"}, {"formula": "Rb2Mg3Te4", "space_group": "Ibam", "share_of_atoms": 0.25, "formation_energy_eV_per_atom": -1.181, "structure_is_by_analogy": true}], "energy_above_that_mixture_meV_per_atom": 72}, "structure": {"cell": {"a": 8.269, "b": 4.158, "c": 12.319, "beta": 107.17}, "sites": [["Rb", "2e", 0.0204, 0.25, 0.3047], ["Mg", "2e", 0.5064, 0.25, 0.6114], ["Mn", "2e", 0.465, 0.25, 0.1154], ["Te", "2e", 0.3158, 0.25, 0.8776], ["Te", "2e", 0.7218, 0.25, 0.8364], ["Te", "2e", 0.7158, 0.25, 0.4646]], "relaxed_in": "r²SCAN+rVV10", "before_relaxation": {"source": "a calculated one from the Alexandria database", "space_group": "P2_1/m", "cell": {"a": 8.514, "b": 4.182, "c": 12.621, "beta": 106.88}, "sites": [["Rb", "2e", 0.0121, 0.25, 0.3033], ["Mg", "2e", 0.5023, 0.25, 0.6081], ["Mn", "2e", 0.461, 0.25, 0.1169], ["Te", "2e", 0.3272, 0.25, 0.8854], ["Te", "2e", 0.7108, 0.25, 0.8283], ["Te", "2e", 0.7157, 0.25, 0.4683]]}}, "notes_on_the_results": {"notes": ["Through its 4 Te, Mg shares edges with 2 Mg, and corners with 2 Mg (Mg–Te–Mg 98°) and 2 Mn. Through its 5 Te, Mn shares edges with 4 Mn, and corners with 2 Mg. That count leaves out Rb.", "The formation energy is relative to bcc Rb, hcp Mg, antiferromagnetic δ-Mn (lower in r²SCAN+rVV10 than its usual form) and trigonal Te.", "Its band edges weren't searched for again with spin–orbit coupling, so its gap with that may be too wide."], "on_the_method": {"known_error": "On compounds with a large volume per atom in our tests, it missed measured formation enthalpies by 0.06 eV per atom and volumes by 1.7% on average. Its competing phases and elements may have used any of our builds. Put on one zero, their energies agreed within 0.13 meV per atom in nine of ten, but about one magnetic run in fifty ended in another state."}}, "run_times": {"relaxation_and_ground_state": ["The learned potential PET-OMat, first guess at the structure, which DFT may not use (12 atoms): 8 s on 4 vCPUs (AMD EPYC).", "r²SCAN+rVV10 single point (12 atoms, 24 k-points, spin-polarised): 10 s on 4 vCPUs (AMD EPYC).", "r²SCAN+rVV10 single point, 13 runs (spin-polarised): from 10 s (12 atoms, 96 k-points, light settings) to 24 s (24 atoms, 48 k-points, light settings) on 16 vCPUs, summing to 3.8 min.", "r²SCAN+rVV10 relaxation, 3 runs (spin-polarised): from 23 s (12 atoms, 120 k-points, 2 steps) to 38 s (24 atoms, 24 k-points, 7 steps) on 16 vCPUs (Intel Xeon), summing to 90 s.", "r²SCAN+rVV10 single point with band energies, 4 runs (24 atoms, spin-polarised): from 25 s (18 k-points, bands at 15 k-points) to 63 s (60 k-points, bands at 52 k-points) on 16 vCPUs, summing to 3.1 min.", "r²SCAN+rVV10+SOC single point with band energies (24 atoms, 18 k-points, bands at 15 k-points): 1.9 min on 16 vCPUs (Intel Xeon).", "Together these used 2.8 vCPU-hours."]}}